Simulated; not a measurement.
{"formula": "FeCO3", "space_group": "R-3c", "property": "relaxed structure and ground state", "method": {"name": "RPBE", "program": "dft", "in_general": "The crystal is relaxed with density functional theory in a plane-wave PAW code, using RPBE, a GGA functional, with spin. DFT starts from a learned potential's guess (PET-MAD or PET-OMat) where that lies near the starting structure, and from the starting structure too where the guess goes far. A few collinear magnetic orders are tried wherever a moment survives, and the relaxation keeps the starting symmetry unless such an order lowers it. All this is at 0 K, for perfectly ordered crystals, without zero-point energy, spin–orbit coupling, a Hubbard U or long-range dispersion forces."}, "structure": {"cell": {"a": 4.779, "c": 15.931}, "sites": [["Fe", "6b", 0, 0, 0], ["C", "6a", 0, 0, 0.25], ["O", "18e", 0.2724, 0, 0.25]], "relaxed_in": "RPBE", "starting_structure": "a measured one from the Crystallography Open Database", "before_relaxation": {"space_group": "R-3c", "cell": {"a": 4.687, "c": 15.383}, "sites": [["Fe", "6b", 0, 0, 0], ["C", "6a", 0, 0, 0.25], ["O", "18e", 0.2743, 0, 0.25]]}}, "values": {"volume_Å3_per_atom": 10.5, "density_g_per_cm3": 3.66, "formation_energy_eV_per_atom": -1.069, "band_gap_eV": 0.48, "least_direct_gap_eV": 0.51, "magnetic_order": "antiferromagnetic", "net_spin_moment_μB_per_formula_unit": 0.0, "largest_atomic_spin_moment_μB": 3.38}, "measured": ["Measured at an unlisted temperature: a = 4.687 Å and c = 15.383 Å (Elliot, Acta Crystallographica B, 2010; COD 2104746). The relaxed volume is 7.7% larger. In the measured cell, the relaxed fractional coordinates put every atom within 0.01 Å of its measured place."], "notes_on_the_results": {"notes": ["Relaxed FeCO₃: space group R-3c, 10 atoms in the primitive cell, 10.50 Å³ per atom, 3.66 g/cm³", "Neighbours: Fe has 6 O at 2.20 Å [FeO₆ octahedron]. C has 3 O at 1.30 Å. O has 1 C at 1.30 Å and 2 Fe at 2.20 Å. The shortest Fe–Fe distance is 3.83 Å.", "Formation energy: −1.069 eV per atom, from ferromagnetic bcc Fe (space group Im-3m), graphite (space group P6_3/mmc) and O₂ molecules.", "Magnetism: antiferromagnetic, with no net moment. Spins are opposed in all of the Fe–Fe pairs at 3.83 Å and in none at 4.78 Å. The spins form alternating (001) layers, 2.7 Å apart. The moments within atomic spheres, whose radii are about 0.4 of each atom's shortest bond and so grow with it, are Fe ±3.38 μB.", "This is the lowest state found from 17 collinear starts. On one structure close to the final one, rougher runs with fewer k-points give the states these energies in meV per Fe, by the share of Fe–Fe pairs that are opposed: this order (all at 3.83 Å and none at 4.74 Å), −15.7; 2/3 at 3.83 Å and all at 4.74 Å, −11.6; 1/3 at 3.83 Å and half at 4.74 Å, −11.5; 2/3 at 3.83 Å and half at 4.74 Å, −7.2; parallel, 0. With each relaxed and with the full k-points, this state lies 15.7 meV per Fe below parallel spins. The list leaves out further states, from −6.4 up.", "The starting symmetry leaves electrons in a partly filled degenerate level, so strains that split it were tried too, and led to this state.", "Parallel spins gain 77 meV per Fe on leaving the crystal's symmetry, under which the electrons share a degenerate level's orbitals equally. That comes from filling some of those orbitals rather than others, together with the distortion, and mostly from the filling if the atoms hardly move. The comparison of the orders allows for it.", "That distortion strains the crystal by up to 2.0% and shifts atoms by up to 0.07 Å, which is averaged out in the structure above. Before that averaging, Fe has 6 O (2 at 2.12, 2 at 2.20 and 2 at 2.29 Å).", "Band gap (RPBE): 0.48 eV, indirect, from a point near k = (0.09, 0.09, 0.73) to the zone-boundary point k = (0, 0, 1.5). The least direct gap is 0.51 eV, at the zone-boundary point k = (0, 0, 1.5). Here k is in the reciprocal axes of the conventional cell."]}, "run_times": {"this_calculation": ["RPBE single point, 23 runs: from 2 s (10 atoms, 196 k-points, light settings) to 20 s (10 atoms, 384 k-points, spin-polarised) on 4 vCPUs (AMD EPYC), summing to 4.0 min.", "RPBE single point, 8 runs (spin-polarised): from 8 s (10 atoms, 128 k-points, light settings) to 32 s (20 atoms, 200 k-points) on 16 vCPUs, summing to 2.3 min.", "RPBE relaxation, 5 runs (spin-polarised): from 5 s (10 atoms, 432 k-points, 2 steps) to 6.2 min (10 atoms, 180 k-points, 18 steps) on 16 vCPUs (AMD EPYC), summing to 7.9 min.", "RPBE relaxation, with its SCF unconverged (10 atoms, 180 k-points, spin-polarised, 1 step): 40 s on 16 vCPUs (AMD EPYC).", "RPBE single point with band energies, 2 runs (10 atoms, 384 k-points, spin-polarised): 12 s (bands at 53 k-points) and 17 s (bands at 603 k-points) on 16 vCPUs (AMD EPYC).", "Together these used 3.3 vCPU-hours."]}}